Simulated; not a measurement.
{"formula": "WNi6Pt2", "space_group": "P-1", "property": "Bader charges", "method": {"name": "r²SCAN, with Bader's analysis of the density", "program": "our DFT code", "known_error": "In our tests on over 100 crystals, our DFT code's and VASP's mean charges of an element differed by 0.01 e in the median, and by about 0.3 e at most, in perchlorates, where our DFT code's match a calculation with all the electrons."}, "notes": ["Sites are numbered by element in the order of the structure's list, and are given only where an element's atoms differ by 0.05 e or more.", "A Bader charge is not an oxidation state: in a salt it's usually smaller, and in an alloy it also counts how the atoms share the space.", "Our own script averages the atoms' charges, and gives any maximum of the density on a bond between two like atoms of a non-metal or metalloid to those atoms.", "Electrons between the atoms, as in an electride, count as an atom's unless the density has a maximum there.", "The values leave out spin–orbit coupling."], "caution": "The crystal's structure or ground state is in some doubt; see the notes after the results.", "values": {"mean_charges_e": {"W": 1.04, "Ni": 0.05, "Pt": -0.66}, "charges_of_unlike_sites_e": {"Ni1": 0.04, "Ni2": -0.06, "Ni3": 0.07, "Ni4": 0.09, "Ni5": 0.15, "Ni6": -0.01}, "mean_basin_volumes_Å3": {"W": 13.0, "Ni": 10.6, "Pt": 16.4}}, "structure": {"cell": {"a": 4.496, "b": 5.734, "c": 8.937, "alpha": 75.3, "beta": 80.29, "gamma": 82.85}, "sites": [["W", "2i", 0.0022, 0.4901, 0.2443], ["Ni", "2i", 0.1104, 0.2687, 0.5218], ["Ni", "2i", 0.1151, 0.2851, 0.0267], ["Ni", "2i", 0.2298, 0.0632, 0.3056], ["Ni", "2i", 0.3242, 0.8402, 0.5813], ["Ni", "2i", 0.3356, 0.8298, 0.0803], ["Ni", "2i", 0.4465, 0.6073, 0.8686], ["Pt", "2i", 0.2108, 0.0454, 0.8091], ["Pt", "2i", 0.4373, 0.6076, 0.3579]], "relaxed_in": "r²SCAN", "starting_structure": "a calculated one from the Alexandria database"}, "ground_state": {"method": "r²SCAN", "program": "our DFT code", "energy_above_hull_meV_per_atom": 58, "magnetic_order": "ferromagnetic", "kind_of_order_is_decided_in_this_method": false}, "notes_on_the_results": {"notes": ["The remaining notes are on the crystal's structure and ground state.", "The magnetic order is undecided, since the lowest states are too close to rank with confidence. DFT often gives a metal weak moments that the real one lacks, so this one's may not be real."]}, "run_times": {"this_property": ["Our DFT code, r²SCAN single point with Bader charges (18 atoms, 440 k-points, spin-polarised): 5.6 min on 16 vCPUs (AMD EPYC)."]}}